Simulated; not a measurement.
{"formula": "MgSiF6", "space_group": "P-31c", "property": "refractive index and optical absorption", "method": {"name": "r²SCAN by independent particles, moved to HSE06's gap, without excitons, local fields, phonons or spin–orbit coupling", "program": "dft", "known_error": "In our tests on 54 crystals with direct gaps over 1.2 eV, it missed the refractive index measured below the gap by 3% on average, while Abbe numbers were about a quarter too high, and absorption near the edge was often only half the measured."}, "notes": ["The onsets rest on HSE06's gap, which is too narrow in such halides, and leave out excitons, which lower a real edge and so take back part of that error. In our tests on five, that gap lay from 1.5 eV under the measured edge of absorption to 0.3 above it.", "The remaining notes are on the crystal's structure and ground state.", "The gap of a halide in r²SCAN is typically 25 to 35% too narrow, by our tests."], "caution": "The crystal's structure or ground state is in some doubt; see the notes after the results.", "structure": {"cell": {"a": 4.737, "c": 8.745}, "sites": [["Mg", "2c", "1/3", "2/3", 0.25], ["Si", "2b", 0, 0, 0], ["F", "12i", 0.0309, 0.3057, 0.112]], "relaxed_in": "r²SCAN", "starting_structure": "a calculated one from the Alexandria database"}, "values": {"refractive_index_at_long_wavelengths": 1.38, "electronic_permittivity": 1.9, "refractive_index_at_589_nm": 1.38, "birefringence_at_long_wavelengths": 0.001, "birefringence_at_589_nm": 0.001, "abbe_number": 160, "onset_of_direct_absorption_at_1_per_μm_eV": 10.68, "onset_above_band_gap_eV": 0.35, "onset_of_direct_absorption_at_10_per_μm_eV": 11.14, "direct_absorption_at_589_nm_per_μm": 0, "efficiency_of_an_ideal_solar_cell_0.5_μm_thick_by_direct_absorption_percent": 0.0}, "ground_state": {"method": "r²SCAN", "program": "dft", "energy_above_hull_meV_per_atom": 21, "magnetic_order": "none"}, "notes_on_the_results": {"notes": ["Every transition is moved up by 1.44 eV, which makes the least direct gap 10.36 eV, as in HSE06. The band gap in HSE06 is 10.33 eV, and without phonons nothing is absorbed between the two.", "The transition across r²SCAN's least direct gap, at Γ, is forbidden or nearly so: its Kane energy 2|p|²/m is under 0.01 eV. The first transition at that point whose mean Kane energy is 1 eV or more lies 0.35 eV higher.", "Direct absorption that is under 1 per μm, but can still matter in a thick piece, begins at the least direct gap of 10.36 eV.", "The polarisations' onsets lie close together: their spread, from where one reaches 1 per μm to where all do, is 0.05 eV.", "The remaining notes are on the crystal's structure and ground state.", "The crystal lies 21 meV per atom above another structure of this formula, one built by analogy with a form of MgSnF₆, in space group R-3."]}, "run_times": {"this_property": ["HSE06 single point with band energies (16 atoms, 48 k-points, bands at 2 k-points): 16 s on 16 vCPUs (AMD EPYC).", "r²SCAN single point with independent-particle optics (16 atoms, 144 k-points, 108 bands, k·p interpolation between the k-points): 51 s on 4 vCPUs (AMD EPYC).", "r²SCAN single point with independent-particle optics (16 atoms, 144 k-points, 1 k-point for the optics, 36 empty bands): 10 s on 4 vCPUs (AMD EPYC).", "Together these used 8.3 vCPU-minutes."]}}